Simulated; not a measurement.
{"formula": "RbMg4As2P", "space_group": "P4/mmm", "property": "spin–orbit splittings at the band edges", "method": {"name": "r²SCAN with spin–orbit coupling", "program": "dft", "known_error": "In our tests on 11 semiconductors with no atom heavier than tellurium, r²SCAN's split-off energies were typically 5% under the measured ones (in Carrier and Wei, arXiv:cond-mat/0403409), while its gaps are usually too narrow, and its spin splittings have had only one test against measurement (Sakano et al., arXiv:1205.3005)."}, "notes": ["The bands, and so the gap, were made self-consistent with spin–orbit coupling, with no atom moved.", "The crystal has an inversion, which with time reversal keeps every level twofold, so no band's spins are split.", "Coordinates of k are in the reciprocal axes of the conventional cell.", "The remaining notes are on the crystal's structure and ground state.", "The gap in r²SCAN+rVV10 is typically 20 to 30% too narrow, by our tests."], "structure": {"cell": {"a": 4.398, "c": 10.332}, "sites": [["Rb", "1a", 0, 0, 0], ["Mg", "4i", 0, 0.5, 0.3428], ["As", "2h", 0.5, 0.5, 0.2106], ["P", "1b", 0, 0, 0.5]], "relaxed_in": "r²SCAN+rVV10", "starting_structure": "a calculated one, made by putting other elements into a structure from the Materials Project or the Crystallography Open Database and relaxing it with the learned potential PET-OMat"}, "values": {"r²SCAN_gap_without_the_coupling_eV": 1.61, "r²SCAN_gap_with_the_coupling_eV": 1.59, "valence_top_at": "near k = (0.1, 0.1, 0)", "conduction_bottom_at": "M", "valence_spin_splitting_meV": 0, "valence_spin_splitting_coefficient_α_eV_Å": 0, "conduction_spin_splitting_meV": 0, "conduction_spin_splitting_coefficient_α_eV_Å": 0}, "ground_state": {"method": "r²SCAN+rVV10", "program": "dft", "energy_above_hull_meV_per_atom": 26, "magnetic_order": "none"}, "notes_on_the_results": {"notes": ["Without the coupling, neither edge is a threefold level that lies clear of the other bands, so no split-off energy is given."]}, "run_times": {"this_property": ["r²SCAN single point, 2 runs (8 atoms): 8 s (64 k-points) and 18 s (196 k-points) on 4 vCPUs (Intel Xeon).", "r²SCAN single point with band energies, 2 runs (8 atoms, 64 k-points): 7 s (bands at 24 k-points) and 11 s (bands at 41 k-points) on 4 vCPUs (Intel Xeon).", "r²SCAN+SOC single point with band energies (8 atoms, 64 k-points, with a search for the band edges over many further k-points): 10 s on 16 vCPUs (AMD EPYC).", "Together these used 5.6 vCPU-minutes."]}}